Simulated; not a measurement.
{"formula": "Mo4FeB3", "space_group": "I4/mcm", "property": "magnetic ground state among collinear orders", "method": {"name": "r²SCAN", "program": "dft", "known_error": "On metals of V to Ni other than oxides and halides in our tests, it told rightly whether a magnet has a net moment or is an antiferromagnet in 82 of 96, made strong magnets' net moments 14% too large on average, and gave moments to 13 of 22 that have no magnetic order. Its competing phases and elements may have used any of our builds. Put on one zero, their energies agreed within 0.13 meV per atom in nine of ten, but about one magnetic run in fifty ended in another state."}, "notes": ["The moments are spins alone, and a site's is that within a sphere whose radius is about 0.4 of its atom's shortest bond.", "r²SCAN puts the magnetic metals Cr, Fe and Co too low in energy beside many of their compounds, so one that has been made can seem unstable, most of all where that element is among its competing phases.", "Plain r²SCAN's moments in the antiferromagnetic metals that we tested were about right where the measured ones are large, but 1 to 2 μB too high where those are about 2 μB or less. Plain r²SCAN also gives moments, small or large, to many metals that have no magnetic order."], "caution": "Some of these results are doubtful; see the notes after them.", "structure": {"cell": {"a": 5.698, "c": 10.97}, "sites": [["Mo", "16l", 0.1736, 0.6736, 0.144], ["Fe", "4c", 0, 0, 0], ["B", "4a", 0, 0, 0.25], ["B", "8h", 0.3829, 0.8829, 0]], "relaxed_in": "r²SCAN", "starting_structure": "a calculated one, made by putting other elements into a structure from the Materials Project or the Crystallography Open Database and relaxing it with the learned potential PET-OMat"}, "values": {"magnetic_order": "antiferromagnetic", "kind_of_order_is_decided_in_this_method": true, "net_moment_μB_per_formula_unit": 0.0, "site_moments_μB": {"Fe": [2.31, -2.31]}, "list_of_orders": [{"order": "the ground state's order (spins opposed in half of the Fe–Fe pairs at 4.03 Å and all at 5.47 Å)", "energy_meV_per_magnetic_atom": -31}, {"order": "spins opposed in none of the Fe–Fe pairs at 4.03 Å and all at 5.47 Å", "energy_meV_per_magnetic_atom": -24}, {"order": "spins opposed in half of the Fe–Fe pairs at 4.03 Å and half at 5.47 Å", "energy_meV_per_magnetic_atom": -21}, {"order": "spins opposed in half of the Fe–Fe pairs at 4.03 Å and none at 5.47 Å", "energy_meV_per_magnetic_atom": -4.7}, {"order": "spins opposed in all of the Fe–Fe pairs at 4.03 Å and all at 5.47 Å", "energy_meV_per_magnetic_atom": -4.7}, {"order": "parallel spins", "energy_meV_per_magnetic_atom": 0}]}, "ground_state": {"method": "r²SCAN", "program": "dft", "energy_above_hull_meV_per_atom": 24}, "notes_on_the_results": {"notes": ["By their coarse meshes of k-points, the list's energies can be several meV off.", "Spins are opposed in half of the Fe–Fe pairs at 4.03 Å and in all at 5.49 Å.", "This is the lowest state found from 13 collinear starts. The list's distances and energies, per Fe, are from rougher runs with fewer k-points, on the structure relaxed from parallel spins. With the two compared states relaxed and with the full k-points, this state lies 29 meV per Fe below parallel spins. The list leaves out further states, from +13.7 up.", "By our own fit to the orders' energies, the couplings compete. So a non-collinear order, which this search leaves out, may be lower."]}}